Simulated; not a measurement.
{"what": "The passage of one Sn atom through hexagonal bilayer SiO₂ with no defect.", "series": ["Metals through hexagonal bilayer SiO₂ with no defect (the metal changes)", "Sn through openings in hexagonal bilayer SiO₂ (the opening changes)", "Sn through sheets with no defect (the sheet changes)"], "method": "Plane-wave PAW DFT in our DFT code, with a smooth cutoff about 540 eV, Gaussian smearing of 0.01 eV, a dipole correction and a search for lower electronic states at each minimum and top. Structures, and every value that names no other method, are from r²SCAN+rVV10 on Γ alone, at its own lattice constant. The values of HSE06+rVV10, rev-vdW-DF2, RPBE are single points at those structures, and not their own minima or saddles. HSE06's rVV10 has our DFT code's own fitted damping. RPBE has no dispersion. The periodic cell is neutral, with one guest, and the sheet free-standing, with no substrate, metal film or field. Energies are static, with no zero-point or thermal terms, and with collinear spin and no spin–orbit coupling.", "search": "The learned potential PET-MAD-S 1.6 proposed the structures: it dropped the atom on up to ten spots of each face (or of one, where they're alike) and put it at 16 random places in the sheet, all within 3.2 Å of the cell's middle, and relaxed 2 ways through, of which 1 had its minima relaxed in DFT. The minima and tops given here were then relaxed in r²SCAN+rVV10, with every atom free and the cell fixed, the tops by a climbing elastic band. The atom was also dropped on any of the usual sites that those lacked in r²SCAN+rVV10 itself. The path is the lowest over all those hops, which may be joined through copies by symmetry. Hops that looked far lower than the highest weren't climbed. No path was tried on which the atom stays behind in place of one of the sheet's, so a lower route may exist.", "lab_check": "The barriers are unchecked, as we found no measured one for a metal's passage through a known opening. Against related measurements, mostly on supported sheets or bulk crystals, r²SCAN+rVV10 missed two of our marks. Taking a top under the free atom's energy plus 0.3 eV as passable, it gave 4 of 5 reported outcomes (3 of them inferred with DFT's help), but not the only one that was blocked, Au at bilayer silica. For K on graphene it gave a binding 46% (0.46 eV) stronger, and a height just over 7% lower, than those on graphite, against marks of 25% and 7%. It met our marks on 6 bond lengths in graphene's holes (1.2% off on average; 4 are EXAFS fits of N-doped carbon powders) and on adatoms' sites and magnetism (5 of 6 right, but not Co's site).", "known_errors": "The search can miss a lower path or minimum. A second one, with other random starts and twice the effort, moved 5 of 58 random cases' barriers by over 0.1 eV: one down by 0.4 eV (53%), and four up by 8 to 14%. Another learned potential led DFT to a barrier over 0.1 eV lower in 2 of 27 (by 4 to 5%), and to such a deeper minimum in 1 of 28 (by 7% of its binding). Cells about twice as large moved 10 barriers by 0.05 eV on average (1.5% of their mean, but 45% of the smallest), and their binding energies by up to 7%, though the cases that depend most on the k-mesh weren't among them. In 4 cases VASP, on the same structures, differed by up to 0.02 eV in the barrier (at most 8%) and up to 0.13 eV in the binding energy (29% of that one).", "definitions": "A minimum counts if the guest has pulled none of the sheet's atoms from its place, or else only where no other was found. A landing is the lowest such one that an atom dropped from that side relaxed into, which can lie within the sheet, or at which the proposed paths stopped at over 2.6 Å from the middle on that side, if the way from there has the same top. A barrier is the path's top over that landing, so it leaves out the energy to get away again afterwards. The binding energy is the free atom's and the empty sheet's, less that of the deepest minimum that counts, which needn't lie on the path. A height is over the sheet's middle plane, as that lies about the atom. The solid metal is β-Sn.", "empty_sheet": {"cell": "Si28O56", "unstrained_lattice_constant_A": 5.262, "faces_are_alike": true, "widest_straight_channel_radius_to_the_nuclei_A": 2.62, "cell_moment_muB": {"r²SCAN+rVV10": 0.0, "HSE06+rVV10": 0.0, "rev-vdW-DF2": 0.0, "RPBE": 0.0}, "highest_filled_and_lowest_empty_level_from_the_upper_vacuum_eV": {"r²SCAN+rVV10": [-8.43, -2.34], "HSE06+rVV10": [-9.31, -2.25]}}, "free_atom_moment_muB": {"r²SCAN+rVV10": 2.0, "HSE06+rVV10": 2.0, "rev-vdW-DF2": 2.0, "RPBE": 2.0}, "energies": {"barrier_from_above_eV": {"r²SCAN+rVV10": 1.72, "HSE06+rVV10": 1.71, "rev-vdW-DF2": 1.73, "RPBE": 2.39}, "binding_energy_eV": {"r²SCAN+rVV10": 0.3, "HSE06+rVV10": 0.28, "rev-vdW-DF2": 0.24, "RPBE": -0.09}, "top_over_the_free_atom_eV": {"r²SCAN+rVV10": 1.42, "HSE06+rVV10": 1.43, "rev-vdW-DF2": 1.49, "RPBE": 2.48}, "deepest_minimum_over_the_solid_metal_eV": {"r²SCAN+rVV10": 3.09}, "top_over_the_solid_metal_eV": {"r²SCAN+rVV10": 4.81}}, "agreement": {"barrier_from_above": "The 4 functionals span 0.68 eV (40% of r²SCAN+rVV10's value), and agree on the sign.", "binding_energy": "The 4 functionals span 0.39 eV (130% of r²SCAN+rVV10's value), and differ in sign.", "top_over_the_free_atom": "The 4 functionals span 1.06 eV (75% of r²SCAN+rVV10's value), and agree on the sign."}, "rates": {"about": "log₁₀ of the passages a second of an atom at the upper landing, by Arrhenius's law with an assumed, and not calculated, attempt frequency of 10¹³ per second. It leaves out getting away on the far side, and the atom's leaving by easier ways.", "at_100_C": {"r²SCAN+rVV10": -10.2, "HSE06+rVV10": -10.1, "rev-vdW-DF2": -10.4, "RPBE": -19.3, "spread_in_decades": 9.2}, "at_400_C": {"r²SCAN+rVV10": 0.1, "HSE06+rVV10": 0.2, "rev-vdW-DF2": 0.0, "RPBE": -4.9, "spread_in_decades": 5.1}}, "landing_from_above": {"height_A": 4.9, "nearest_neighbours_A": {"O": [2.71]}, "guest_hirshfeld_moment_muB": 1.82, "guest_bader_charge_e": 0.03, "largest_move_of_a_sheet_atom_A": 0.04, "cell_moment_muB": {"r²SCAN+rVV10": 2.0, "HSE06+rVV10": 2.0, "rev-vdW-DF2": 2.0, "RPBE": 2.0}, "highest_filled_and_lowest_empty_level_from_the_upper_vacuum_eV": {"r²SCAN+rVV10": [-4.16, -3.09], "HSE06+rVV10": [-4.39, -2.83]}}, "top_of_the_path": {"height_A": 1.75, "nearest_neighbours_A": {"O": [2.56, 2.56], "Si": [3.07, 3.07, 3.08, 3.08, 3.1, 3.11]}, "guest_hirshfeld_moment_muB": 1.23, "guest_bader_charge_e": 0.2, "largest_move_of_a_sheet_atom_A": 0.25, "cell_moment_muB": {"r²SCAN+rVV10": 2.0, "HSE06+rVV10": 2.0, "rev-vdW-DF2": 2.0, "RPBE": 2.0}, "highest_filled_and_lowest_empty_level_from_the_upper_vacuum_eV": {"r²SCAN+rVV10": [-4.13, -2.76], "HSE06+rVV10": [-4.48, -2.61]}, "energy_of_bending_the_sheet_alone_eV": 0.7}, "path": {"about": "From above to below, in r²SCAN+rVV10. Energies count from the landing from above, and the images' include the smearing's entropy.", "steps": [{"minimum_eV": 0.0, "height_A": 4.9, "nearest_neighbours_A": {"O": [2.71]}}, {"hop": "climbed", "top_eV": 0.86, "images_height_A": [4.9, 4.82, 4.68, 4.03, 3.07, 2.85], "images_eV": [0.0, 0.0, 0.06, 0.33, 0.86, 0.85], "images_cell_moment_muB": [2.0, 2.0, 2.0, 2.0, 0.0, 0.0]}, {"minimum_eV": 0.85, "height_A": 2.85, "nearest_neighbours_A": {"O": [2.76, 2.76, 2.76, 2.76, 2.76, 2.76], "Si": [3.3, 3.3, 3.3, 3.3, 3.3, 3.3]}}, {"hop": "climbed", "top_eV": 1.72, "images_height_A": [2.85, 2.86, 1.75, 1.07, 0.41, 0.0], "images_eV": [0.85, 0.86, 1.72, 1.5, 0.98, 0.79], "images_cell_moment_muB": [0.0, 0.0, 2.0, 2.0, 2.0, 2.0]}, {"minimum_eV": 0.79, "height_A": 0.0, "nearest_neighbours_A": {"O": [2.92, 2.92, 3.16, 3.17, 3.17, 3.17], "Si": [3.42, 3.42, 3.42, 3.42, 3.47, 3.47]}}, {"hop": "a copy of another by symmetry", "top_eV": 1.72, "images_height_A": [-0.0, -0.41, -1.07, -1.75, -2.86, -2.85], "images_eV": [0.79, 0.98, 1.5, 1.72, 0.86, 0.85], "images_cell_moment_muB": [2.0, 2.0, 2.0, 2.0, 0.0, 0.0]}, {"minimum_eV": 0.85, "height_A": -2.85, "nearest_neighbours_A": {"O": [2.76, 2.76, 2.76, 2.76, 2.76, 2.76], "Si": [3.3, 3.3, 3.3, 3.3, 3.3, 3.3]}}, {"hop": "a copy of another by symmetry", "top_eV": 0.86, "images_height_A": [-2.85, -3.07, -4.03, -4.68, -4.82, -4.9], "images_eV": [0.85, 0.86, 0.33, 0.06, 0.0, 0.0], "images_cell_moment_muB": [0.0, 0.0, 2.0, 2.0, 2.0, 2.0]}, {"minimum_eV": 0.0, "height_A": -4.9, "nearest_neighbours_A": {"O": [2.71]}}]}, "structures": {"about": "Cartesian positions in Å, from r²SCAN+rVV10, of the guest and of 24 of the sheet's atoms about its way.", "cell": [[13.155, 4.557, 0.0], [-10.524, 9.114, 0.0], [0.0, 0.0, 18.0]], "empty": ["Si 0.00 3.04 1.61", "O 0.00 3.04 0.00", "Si 0.00 3.04 -1.61", "O 2.63 1.52 0.00", "O 1.32 2.29 2.15", "O 1.31 2.26 -2.15", "O 2.62 0.00 2.15", "O 2.65 0.00 -2.15", "O -1.31 2.27 2.15", "O -1.32 2.29 -2.15", "Si -2.63 -1.52 1.61", "O -2.63 -1.52 0.00", "Si -2.63 -1.52 -1.61", "Si 0.00 -3.04 1.61", "O 0.00 -3.04 0.00", "O -1.31 -2.27 2.15", "O -1.32 -2.29 -2.15", "Si -2.63 1.52 1.61", "O -2.63 1.52 0.00", "Si -2.63 1.52 -1.61", "O -2.64 0.00 2.15", "O -2.62 0.00 -2.15", "O 1.32 -2.29 2.15", "O 1.31 -2.26 -2.15"], "landing_from_above": ["Sn -2.59 0.00 4.90", "Si 0.01 3.04 1.61", "O 0.01 3.04 0.00", "Si 0.00 3.04 -1.61", "O 2.63 1.52 0.00", "O 1.31 2.27 2.15", "O 1.32 2.29 -2.15", "O 2.64 0.00 2.15", "O 2.62 0.00 -2.15", "O -1.32 2.29 2.13", "O -1.31 2.27 -2.14", "Si -2.63 -1.53 1.61", "O -2.63 -1.48 0.00", "Si -2.63 -1.51 -1.61", "Si 0.01 -3.04 1.61", "O 0.01 -3.04 0.00", "O -1.32 -2.29 2.13", "O -1.31 -2.27 -2.14", "Si -2.63 1.53 1.61", "O -2.63 1.48 0.00", "Si -2.63 1.51 -1.61", "O -2.62 0.00 2.19", "O -2.64 0.00 -2.17", "O 1.31 -2.27 2.15", "O 1.32 -2.29 -2.15"], "top_of_the_path": ["Sn 0.00 0.00 1.75", "Si -0.04 3.08 1.61", "O -0.02 3.10 0.00", "Si -0.01 3.04 -1.61", "O 2.70 1.55 0.01", "O 1.26 2.19 2.10", "O 1.31 2.27 -2.12", "O 2.87 0.02 2.16", "O 2.65 0.00 -2.13", "O -1.43 2.46 2.16", "O -1.33 2.28 -2.13", "Si -2.70 -1.54 1.61", "O -2.70 -1.55 0.01", "Si -2.64 -1.52 -1.61", "Si 0.04 -3.08 1.61", "O 0.02 -3.10 0.00", "O -1.26 -2.19 2.10", "O -1.32 -2.28 -2.12", "Si -2.66 1.52 1.62", "O -2.70 1.55 0.01", "Si -2.65 1.52 -1.60", "O -2.87 -0.02 2.16", "O -2.64 0.00 -2.13", "O 1.43 -2.46 2.16", "O 1.32 -2.27 -2.13"]}, "run_times": ["relaxation with r²SCAN+rVV10 in our DFT code (12 atoms): 12 s on 8 vCPUs (AMD EPYC).", "starting structures, relaxed by the learned potential PET-MAD-S 1.6 (84 atoms): 62 s on 4 vCPUs (AMD EPYC).", "r²SCAN+rVV10 relaxations in our DFT code, with searches for lower electronic states, 7 runs (84 to 85 atoms): 29 to 307 s each on 16 vCPUs (AMD EPYC).", "a search for resting places and paths, by the learned potential PET-MAD-S 1.6 (85 atoms): 283 s on 8 vCPUs (AMD EPYC).", "r²SCAN+rVV10 climbing elastic band in our DFT code, with a search for lower electronic states at its top, 2 runs (85 atoms): 1,118 to 1,177 s each on 16 vCPUs (AMD EPYC).", "single points in our DFT code, with searches for lower electronic states, by r²SCAN+rVV10, rev-vdW-DF2, RPBE, 4 runs (1 to 85 atoms): 60 to 398 s each on 16 vCPUs (AMD EPYC).", "HSE06+rVV10 single point in our DFT code, started from r²SCAN+rVV10's, with searches for lower electronic states, 4 runs (1 to 85 atoms): 18 to 38 s each on one H200.", "single points in our DFT code, with searches for lower electronic states, by r²SCAN+rVV10 (84 atoms): 47 s on 16 vCPUs (AMD EPYC).", "r²SCAN+rVV10 relaxation of the solid metal in our DFT code (2 atoms): 47 s on 8 vCPUs (AMD EPYC)."]}